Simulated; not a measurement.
{"formula": "NbAuZn2", "space_group": "P4/mmm", "property": "relaxed structure and formation energy", "method": {"name": "r²SCAN", "program": "dft", "known_error": "On alloys and other crystals with few anions or none in our tests, it missed measured formation enthalpies by 0.05 eV per atom and volumes by 1.5% on average. Its competing phases and elements may have used any of our builds. Put on one zero, their energies agreed within 0.13 meV per atom in nine of ten, but about one magnetic run in fifty ended in another state."}, "notes": ["A learned potential took the relaxation's first steps, and DFT finished it. No distortion of lower symmetry was looked for, except any that an order of spins or orbitals brings, so the crystal may be unstable against one.", "The values with spin–orbit coupling rest on a further run, with no atom moved. All the others leave it out.", "The hull is built from a list of measured and predicted phases of these elements, in the same method. Most of those were relaxed by a learned potential and then loosely by DFT, which in a few left the potential's cell as it was.", "In our tests the cohesive energies of 22 transition metals missed by 0.4 eV per atom on average, and a compound carries its elements' errors in proportion.", "The states at the Fermi level are averaged over about 0.1 eV.", "The formation energy is relative to bcc Nb, fcc Au and hcp Zn.", "Our list of phases has no other structure of this formula, so none was compared."], "structure": {"cell": {"a": 2.889, "c": 7.559}, "sites": [["Nb", "1a", 0, 0, 0], ["Au", "1b", 0, 0, 0.5], ["Zn", "2h", 0.5, 0.5, 0.2583]], "relaxed_in": "r²SCAN", "before_relaxation": {"source": "a calculated one from the Alexandria database", "space_group": "P4/mmm", "cell": {"a": 2.891, "c": 7.79}, "sites": [["Nb", "1a", 0, 0, 0], ["Au", "1b", 0, 0, 0.5], ["Zn", "2h", 0.5, 0.5, 0.2552]]}}, "values": {"formation_energy_eV_per_atom": -0.168, "energy_above_hull_meV_per_atom": 58, "cohesive_energy_eV_per_atom": 3.37, "band_gap_eV": 0.0, "states_at_fermi_level_per_eV_per_atom": 0.33, "unenhanced_sommerfeld_coefficient_mJ_per_K2_per_mol_of_atoms": 0.79, "density_g_per_cm3": 11.07, "volume_Å3_per_atom": 15.77, "magnetic_order": "none", "formation_energy_with_spin_orbit_eV_per_atom": -0.173, "band_gap_with_spin_orbit_eV": 0.0, "states_at_fermi_level_with_spin_orbit_per_eV_per_atom": 0.34, "dimensions_of_bonding": 3, "is_polar": false, "nearest_neighbours_Å": {"Au–Zn": 2.74, "Nb–Zn": 2.83}, "neighbours": {"Nb": "8 Zn at 2.83 Å and 4 Nb at 2.89 Å [cuboctahedron]", "Au": "8 Zn at 2.74 Å and 4 Au at 2.89 Å [cuboctahedron]", "Zn": "4 Au at 2.74 Å, 4 Nb at 2.83 Å and 4 Zn at 2.89 Å [cuboctahedron]"}, "shortest_distances_of_other_pairs_Å": {"Nb–Au": 3.78}, "lowest_mixture_of_other_formulas": [{"formula": "NbZn2", "space_group": "P6_3/mmc", "share_of_atoms": 0.469, "formation_energy_eV_per_atom": -0.232, "structure_is_from": "the Materials Project"}, {"formula": "AuZn", "space_group": "P2_13", "share_of_atoms": 0.375, "formation_energy_eV_per_atom": -0.232, "structure_is_by_analogy": true}, {"formula": "Nb3Au2", "space_group": "I4/mmm", "share_of_atoms": 0.156, "formation_energy_eV_per_atom": -0.193, "structure_is_from": "the Materials Project"}], "energy_above_that_mixture_meV_per_atom": 58}, "notes_on_the_results": {"notes": ["The AuZn in the mixture lies 10 meV per atom below a measured form, which is in space group Pm-3m (COD 1510322).", "No lower state came from starting with parallel or opposed spins."]}, "run_times": {"relaxation_and_ground_state": ["The learned potential PET-MAD, first guess at the structure, which DFT may not use (4 atoms): 14 s on 4 vCPUs (AMD EPYC).", "r²SCAN single point, 10 runs: from 8 s (4 atoms, 486 k-points, spin-polarised, light settings) to 36 s (8 atoms, 288 k-points, spin-polarised, light settings) on 4 vCPUs (Intel Xeon), summing to 2.9 min.", "r²SCAN relaxation (4 atoms, 588 k-points, 5 steps): 19 s on 4 vCPUs (Intel Xeon).", "r²SCAN relaxation (4 atoms, 3,380 k-points, 5 steps): 24 s on 16 vCPUs (Intel Xeon).", "r²SCAN single point with band energies (4 atoms, 726 k-points, bands at 288 k-points): 10 s on 4 vCPUs (Intel Xeon).", "r²SCAN single point with density of states (4 atoms, 2,250 k-points): 20 s on 4 vCPUs (Intel Xeon).", "r²SCAN+SOC single point with density of states (4 atoms, 2,250 k-points): 7 s on 16 vCPUs (AMD EPYC).", "Together these used 24 vCPU-minutes."]}}